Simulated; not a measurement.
{"formula": "Bi2SiO5", "space_group": "Cmc2_1", "property": "elastic stiffness", "method": {"name": "r²SCAN, from the stresses under strains of about 1% with the atoms relaxed, at 0 K", "program": "dft", "known_error": "In our tests of r²SCAN on semiconductors and insulators without moments, the bulk modulus was typically 6% from the measured one (167 crystals), and the shear modulus 4%, mostly too high (57)."}, "notes": ["The constants are the independent ones, in Voigt's notation, with x along a and y in the plane of a and b.", "The first three moduli are a polycrystal's, as Hill's means of Reuss's and Voigt's bounds, and they give the sound speeds and the Debye temperature. The hydrostatic bulk modulus is a single crystal's, in the limit of zero pressure. The minimum conductivity is Cahill's estimate of what vibrations alone would carry in the same solid fully disordered, at high temperature, and isn't the crystal's.", "An elastically stable crystal can still have unstable vibrations.", "The values leave out spin–orbit coupling.", "The remaining notes are on the crystal's structure and ground state.", "With spin–orbit coupling a gap in r²SCAN is usually too narrow, so it needn't be nearer the real one than the gap without."], "values": {"bulk_modulus_GPa": 74.6, "shear_modulus_GPa": 51.3, "young_modulus_GPa": 125, "poisson_ratio": 0.22, "elastically_stable": true, "elastic_constants_GPa": {"C11": 128, "C12": 62.7, "C13": 24.8, "C22": 149, "C23": 27.4, "C33": 167, "C44": 48.3, "C55": 43.6, "C66": 62.2}, "density_g_per_cm3": 7.82, "hydrostatic_bulk_modulus_GPa": 74.4, "bulk_modulus_bounds_GPa": [74.4, 74.8], "shear_modulus_bounds_GPa": [49.8, 52.7], "universal_anisotropy_index": 0.3, "bulk_over_shear_modulus": 1.45, "young_moduli_along_x_y_z_GPa": [100, 117, 160], "linear_compressibilities_along_x_y_z_per_TPa": [5.1, 3.71, 4.63], "longitudinal_sound_speed_km_per_s": 4.28, "transverse_sound_speed_km_per_s": 2.56, "mean_sound_speed_km_per_s": 2.83, "debye_temperature_K": 350, "minimum_lattice_thermal_conductivity_W_per_m_K": 0.9}, "measured": ["Measured on Bi2SiO5 (monoclinic ferroelectric, Cc): bulk modulus 69 GPa (300 K, high-pressure synchrotron powder XRD)."], "structure": {"cell": {"a": 15.232, "b": 5.491, "c": 5.341}, "sites": [["Bi", "8b", 0.1654, 0.2186, 0], ["Si", "4a", 0, 0.3224, 0.4383], ["O", "4a", 0, 0.4777, 0.7037], ["O", "8b", 0.0909, 0.1742, 0.418], ["O", "8b", 0.2512, 0.4865, 0.2249]], "relaxed_in": "r²SCAN", "starting_structure": "a calculated one from the Materials Project"}, "ground_state": {"method": "r²SCAN", "program": "dft", "energy_above_hull_meV_per_atom": 11, "magnetic_order": "none"}, "notes_on_the_results": {"notes": ["The remaining notes are on the crystal's structure and ground state.", "Without spin–orbit coupling, a wide gap in r²SCAN of an oxide of Bi is typically within about 10% of the measured edge of absorption."]}, "run_times": {"this_property": ["r²SCAN relaxation in a fixed cell for the elastic constants, 7 runs (16 atoms, 120 k-points): from 21 s (3 steps) to 90 s (8 steps) on 16 vCPUs, summing to 6.3 min."]}}